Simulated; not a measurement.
{"formula": "Pd8InBi2", "space_group": "Immm", "property": "orbital make-up of the electronic states", "method": {"name": "r²SCAN, with Löwdin's projections of the states", "program": "our DFT code", "known_error": "In our tests on 61 crystals, our DFT code and VASP agreed within 0.05 eV on a centre and 1 point on a share nine times in ten, but another choice of orbitals often changes a share by 10 to 60% of itself, and typically moves a centre by 0.1 eV, or by 0.3 for an early metal's d and 0.7 for a metal's p."}, "notes": ["Our DFT code projects the states on free atoms' orbitals, made orthogonal by Löwdin's method, and our own script averages over energy, so counts and shares are approximate.", "A shell's centre is the mean energy of the middle 80% of its filled states, over all its element's atoms, and its marks are the means around their 10% and 90% points. Its count includes its share of the bonds, so a formally empty shell has one too.", "Energies are from the Fermi level, and states are counted down to −12 eV, or −17 for In 5s, In 5p, Bi 6s and Bi 6p. A shell may have gaps between its marks, so its centre is a mean and needn't be a level. Weight in a distant band can pull a mark far out, and the centre too.", "Densities of states are of both spins, and are converged to about 5%, except beside narrow peaks and in dips. Those at the Fermi level are averaged over about 0.1 eV, so beside a steep edge they take in its tail.", "The rest of the states lies in shells that aren't named, such as most elements' outer s, or in no orbital, as between the atoms. Most metals' empty p shells aren't projected on, so their neighbours' counts and shares take in part of that weight.", "These states are calculated without spin–orbit coupling, which would split Bi 6p and In 5p."], "structure": {"cell": {"a": 4.016, "b": 7.922, "c": 12.241}, "sites": [["Pd", "4g", 0, 0.2472, 0], ["Pd", "4i", 0, 0, 0.1648], ["Pd", "8l", 0, 0.249, 0.3356], ["In", "2b", 0, 0.5, 0.5], ["Bi", "4j", 0.5, 0, 0.3418]], "relaxed_in": "r²SCAN", "starting_structure": "a calculated one from the Alexandria database"}, "values": {"filled_shells": {"Pd 4d": {"electrons_per_atom": 9.4, "centre_eV": -2.8, "lower_mark_eV": -4.6, "upper_mark_eV": -1.2}, "In 5s": {"electrons_per_atom": 1.1, "centre_eV": -6.45, "lower_mark_eV": -7.7, "upper_mark_eV": -1.5}, "In 5p": {"electrons_per_atom": 2.0, "centre_eV": -3.72, "lower_mark_eV": -5.7, "upper_mark_eV": -1.0}, "Bi 6s": {"electrons_per_atom": 1.7, "centre_eV": -11.47, "lower_mark_eV": -12.3, "upper_mark_eV": -4.4}, "Bi 6p": {"electrons_per_atom": 3.1, "centre_eV": -4.01, "lower_mark_eV": -5.7, "upper_mark_eV": -0.8}}, "states_at_the_fermi_level_per_eV_per_atom": 0.33, "mean_states_per_eV_per_atom_in_ranges_from_the_fermi_level": {"−1.5 to 0 eV": 0.82, "−0.3 to 0 eV": 0.33, "0 to 0.3 eV": 0.37, "0 to 1.5 eV": 0.39}, "shares_at_the_fermi_level_percent": {"Pd 4d": 51, "Bi 6p": 22, "In 5p": 8, "Bi 6s": 4, "In 5s": 2, "the rest": 13}, "states_at_the_fermi_level_per_eV_per_atom_of_its_element": {"Pd 4d": 0.23, "In 5s": 0.074, "In 5p": 0.28, "Bi 6s": 0.066, "Bi 6p": 0.41}}, "ground_state": {"method": "r²SCAN", "program": "our DFT code", "energy_above_hull_meV_per_atom": 25, "magnetic_order": "none"}, "notes_on_the_results": {"notes": ["Within 1.5 eV of the Fermi level the density of states, per eV and atom and averaged over about 0.1 eV, is highest (1.85) at the lower end of that range. Within 1.5 eV of the Fermi level it is lowest (0.31) at +1.25 eV."]}, "run_times": {"this_property": ["Our DFT code, r²SCAN single point with density of states (11 atoms, 10×10×10 k-mesh, 18×18×18 k-mesh for the density of states): 1.7 min on 16 vCPUs (AMD EPYC)."]}}